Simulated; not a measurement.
{"formula": "Ca3PtIn3Ge2", "space_group": "P-62m", "property": "electric field gradients and quadrupole couplings", "method": {"name": "r²SCAN", "program": "dft", "known_error": "These runs use's own PAW data, which differ from the ground state's."}, "notes": ["The gradients are for atoms at rest. Vzz is the tensor's principal value of largest size. A coupling is the size of eQVzz/h, for the isotope's tabulated quadrupole moment Q (Stone, IAEA, INDC(NDS)-0833, 2021).", "Spin–orbit coupling is left out, which can move the gradients at and beside Pt and In. In our tests it moved some heavy elements' by next to nothing, and Bi's in Bi₂Se₃ by over half.", "We haven't compared a gradient at Pt with measurement, so the known error doesn't cover it."], "caution": "Some of these results are doubtful; see the notes after them.", "values": {"sites": {"Ca": {"Vzz_1e21_V_per_m2": 0.75, "asymmetry": 0.36, "isotope": "43Ca", "quadrupole_coupling_size_MHz": 0.736, "highest_NQR_line_MHz": 0.156}, "Pt": {"Vzz_1e21_V_per_m2": 9.05, "asymmetry": 0.0, "Vzz_axis": "along c"}, "In": {"Vzz_1e21_V_per_m2": -9.75, "asymmetry": 0.42, "isotope": "115In", "quadrupole_coupling_size_MHz": 182, "highest_NQR_line_MHz": 29.9}, "Ge": {"Vzz_1e21_V_per_m2": -14.4, "asymmetry": 0.0, "isotope": "73Ge", "quadrupole_coupling_size_MHz": 68.2, "highest_NQR_line_MHz": 11.4}}}, "structure": {"cell": {"a": 7.339, "c": 4.414}, "sites": [["Ca", "3f", 0.4153, 0, 0], ["Pt", "1a", 0, 0, 0], ["In", "3g", 0.7557, 0, 0.5], ["Ge", "2d", "1/3", "2/3", 0.5]], "relaxed_in": "r²SCAN", "starting_structure": "a calculated one from the Open Quantum Materials Database"}, "ground_state": {"method": "r²SCAN", "program": "dft", "energy_above_hull_meV_per_atom": 0, "magnetic_order": "none"}, "notes_on_the_results": {"notes": ["By Löwdin's projections in the DFT code, Pt's d orbitals hold 9.06 electrons, and dxy + dx²−y² − (dxz + dyz)/2 − dz² is +0.12, with z along the axis of Vzz. These counts move charge from anions to cations, so they compare only between sites with like neighbours, and to about 0.03 electron. A positive imbalance makes Vzz more positive, but uneven p orbitals, which aren't counted, often outweigh it.", "The gradient at Pt is what is left of large parts that cancel.", "At Ca, In and Ge, a coarser mesh of k-points may change the gradient by up to a quarter, or by 0.04 × 10²¹ V/m² where it is small."]}, "run_times": {"this_property": ["r²SCAN single point with electric field gradients (9 atoms, 2,299 k-points): 1.9 min on 4 vCPUs (Intel Xeon).", "r²SCAN single point with electric field gradients on a coarser k-mesh as a check (9 atoms, 1,215 k-points): 63 s on 4 vCPUs (Intel Xeon).", "r²SCAN single point (9 atoms, 539 k-points): 24 s on 4 vCPUs (Intel Xeon).", "Together these used 13 vCPU-minutes."]}}